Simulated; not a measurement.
{"material": "amorphous SiO₂/largely crystalline HfO₂ with an oxide layer of 50% Ac and 50% Ge", "family": "dipole layers between amorphous silica and largely crystalline hafnia", "design": {"dopant": "Ge", "codopant": "Ac", "share": 50}, "added_cations_1e14_per_cm2": {"Ac": 3.63, "Ge": 3.63}, "method": "Learned potentials made this structure. NEP89 quenched the two films, and PET-MAD relaxed them, and then, with every mass set to 25 u, melted the middle of the stack at 5000 K, held it at 3200 K for 4.5 ps, cooled it to 1400 K in 9 ps and then to 100 K, and relaxed it. r²SCAN at 500 eV (PAW, Γ point, dipole correction) then relaxed it for up to 12 steps, towards 0.12 eV/Å. Atoms tagged 0 stayed where the potentials put them, and those tagged 2 moved as one body. The undoped stacks' and crystalline oxides' values were calculated beforehand in the DFT code, with the same PAW files. A threshold shift is the vacuum step of a blank, which is the same stack with a layer of HfO₂, less this stack's.", "check_against_measurements": "This method missed its check: for six elements, differences between mean shifts were 0.32 V off, where 0.25 was allowed and predicting no change gives 0.44. That supports a large change's direction, and not its size. The other quantities are unchecked. No measured shift was compared for Ac. No measured shift was compared for Ge.", "limits": "There is no silicon channel, gate metal or fixed charge, and the layer was put at the interface by hand. The potentials have no explicit long-range electrostatics. PET-MAD's energies favour large dipoles more than r²SCAN's do, so it probably exaggerates differences between layers. The slab's free faces can set its gap. The melt's height is fixed by an assumed volume for each oxide, which the added thickness mostly repeats.", "note": "This is one small glass. Its step scatters from glass to glass by 0.6 to 1.2 V, depending on the layer, so only the mean of many is a prediction. A state's shares are as the DFT code divides it among the atoms, and another division would give other shares.", "zero_of_the_shifts": "The blank only adds HfO₂ to HfO₂, which should shift nothing, yet its vacuum step lies 0.26 ± 0.05 V from that of the stack with no layer, for an unknown cause. So the zero of these shifts is unsure by about that much, and those from the blank were mostly more negative than the measured ones.", "threshold_shift_of_all_cells_V": {"mean": -0.442, "standard_error": 0.082, "cells": 124, "mean_from_the_stack_with_no_layer": -0.177}, "r2SCAN": {"vacuum_step_hafnia_less_silica_eV": -0.697, "slab_gap_eV": 3.835, "highest_filled_state_shares": {"O": 0.94, "Si": 0.0, "Hf": 0.03, "Ge": 0.01, "Ac": 0.02}, "lowest_empty_state_shares": {"O": 0.56, "Si": 0.12, "Hf": 0.01, "Ge": 0.31, "Ac": 0.0}, "threshold_shift_V": -0.891, "largest_force_left_eV_per_angstrom": 0.094, "dopants": {"Ac": {"effective_coordination_number": 5.98, "oxygen_bond_angstrom": 2.553, "share_of_its_oxygens_on_Si": 0.4, "share_of_its_oxygens_on_Hf": 0.5}, "Ge": {"effective_coordination_number": 4.07, "oxygen_bond_angstrom": 1.779, "share_of_its_oxygens_on_Si": 0.31, "share_of_its_oxygens_on_Hf": 0.56}}, "Si_O_Si_bridges": 40, "oxygens_on_one_Si": 16, "O_O_bonds": 0}, "structure_from_the_learned_potentials": {"cell_angstrom": [10.5, 10.5, 30.0], "elements": "O Si O O Si O O O O O O O Si Si O O Si Si O O Si O O O O O O Si Si O Si Si O Si Si Si O Si O O O Si Si O O O O O Si Si O O Si Si O O O O O O Si O O O O Si O O O O Si O O O O Hf O O Hf O O O O O O O Hf O O O O O O Hf O O O O Hf O O O Hf Hf O O Hf Hf O O O O O O O O Hf O Hf O Hf Hf O Hf O Hf O Hf O Hf Hf O Hf O O Hf O Hf Hf O O Hf O Hf O Ge O Ac O Ge O O Ac Ge O O O Ac O Ac O O Ge O O O", "tags": "1110101000100111000001001001111110110001010111110001001000010100101100101222221122111122212121221122121111222111111212221222212121112121222112111111111111111111111111", "positions_angstrom": [[6.045, 3.331, 12.311], [1.884, 9.887, 13.076], [10.478, 4.748, 10.056], [10.174, 3.996, 5.488], [7.272, 9.519, 16.81], [6.128, 1.006, 5.966], [5.481, 1.694, 10.202], [4.032, 7.667, 8.589], [0.287, 7.834, 7.804], [8.171, 8.088, 8.153], [3.436, 9.274, 13.142], [9.475, 1.37, 5.879], [5.433, 10.312, 6.86], [3.024, 3.806, 9.697], [9.878, 8.566, 10.153], [6.05, 10.486, 16.356], [9.619, 8.668, 8.554], [2.504, 10.096, 7.122], [2.319, 4.42, 5.866], [2.261, 8.677, 6.32], [0.765, 8.012, 6.259], [7.009, 7.062, 10.318], [1.303, 0.606, 6.749], [10.314, 9.224, 5.649], [8.56, 7.923, 12.337], [5.412, 8.695, 6.543], [7.575, 3.194, 5.79], [7.526, 3.42, 13.067], [4.623, 9.71, 12.076], [8.112, 1.966, 12.634], [6.981, 7.558, 11.918], [8.791, 1.25, 11.352], [0.356, 6.219, 12.115], [4.936, 7.294, 7.285], [5.041, 2.243, 11.623], [10.225, 4.978, 13.008], [6.409, 2.52, 8.092], [6.594, 1.3, 9.153], [6.242, 6.45, 7.732], [1.85, 2.741, 9.559], [8.523, 5.543, 8.712], [9.748, 8.857, 11.745], [10.264, 0.127, 6.533], [7.918, 1.038, 10.002], [3.685, 3.064, 11.149], [4.235, 5.51, 15.666], [6.484, 6.552, 13.06], [6.058, 8.945, 12.114], [9.132, 2.937, 6.196], [0.816, 5.0, 6.12], [6.099, 10.469, 8.343], [1.864, 7.613, 10.163], [6.217, 2.586, 6.467], [9.75, 4.507, 8.586], [2.647, 5.149, 10.53], [9.269, 3.171, 7.801], [0.504, 5.069, 7.718], [4.152, 6.164, 6.409], [0.719, 6.55, 5.556], [3.964, 9.274, 10.674], [3.755, 4.588, 6.639], [5.976, 5.797, 19.112], [2.544, 9.824, 8.714], [3.454, 4.271, 8.203], [0.64, 8.84, 12.641], [7.463, 6.754, 8.725], [4.807, 0.828, 12.426], [9.216, 10.348, 11.988], [3.888, 0.28, 6.719], [4.923, 3.544, 6.141], [3.075, 8.539, 9.554], [9.679, 10.195, 7.996], [7.302, 3.623, 14.646], [2.753, 2.421, 22.492], [0.028, 2.413, 22.687], [4.157, 7.662, 22.982], [2.786, 0.664, 24.443], [8.037, 0.665, 24.443], [1.326, 2.425, 11.465], [2.508, 8.012, 16.11], [0.021, 5.909, 22.691], [8.031, 4.164, 24.458], [1.852, 0.65, 12.077], [9.504, 1.851, 18.675], [6.278, 1.881, 19.372], [9.168, 4.143, 20.862], [9.404, 4.16, 22.982], [2.781, 4.161, 24.453], [0.347, 0.658, 24.502], [3.511, 6.353, 18.434], [2.745, 5.907, 22.495], [3.611, 2.849, 18.524], [7.995, 5.907, 22.497], [7.578, 5.748, 20.42], [8.004, 2.423, 22.497], [0.028, 9.408, 22.683], [7.865, 3.725, 18.747], [1.562, 7.9, 20.128], [1.495, 2.412, 24.074], [8.034, 7.66, 24.448], [0.984, 0.044, 17.214], [5.593, 7.667, 24.512], [3.633, 3.669, 16.601], [2.859, 9.496, 20.345], [7.018, 9.129, 18.45], [1.023, 3.093, 19.778], [4.157, 4.164, 22.982], [6.746, 2.415, 24.079], [5.274, 9.412, 22.69], [3.746, 4.226, 20.677], [8.754, 0.595, 20.858], [6.548, 4.038, 20.929], [9.304, 7.679, 20.838], [1.474, 0.479, 19.854], [8.601, 10.491, 16.627], [0.343, 7.661, 24.507], [7.881, 2.418, 20.396], [5.597, 0.664, 24.504], [9.409, 7.658, 22.979], [5.59, 4.164, 24.511], [8.125, 9.235, 20.314], [4.163, 0.665, 22.978], [2.782, 7.66, 24.449], [6.741, 5.913, 24.082], [5.278, 2.416, 22.689], [9.986, 4.075, 18.949], [5.271, 5.915, 22.696], [2.681, 6.072, 20.276], [2.752, 9.411, 22.494], [2.683, 2.352, 20.301], [10.418, 7.331, 19.059], [9.768, 9.367, 18.943], [1.494, 9.408, 24.074], [8.927, 6.018, 18.93], [8.004, 9.411, 22.495], [5.461, 3.749, 19.201], [0.34, 4.159, 24.508], [9.414, 0.66, 22.977], [6.744, 9.412, 24.076], [3.846, 0.701, 20.888], [5.206, 7.622, 16.902], [1.49, 5.908, 24.078], [0.939, 5.584, 19.384], [5.344, 7.768, 19.001], [1.573, 10.258, 14.596], [3.6, 6.822, 16.672], [0.742, 3.727, 12.869], [10.336, 9.017, 15.641], [1.882, 4.747, 16.476], [0.291, 5.342, 16.177], [7.747, 8.194, 15.978], [9.724, 4.152, 16.878], [7.551, 2.272, 16.742], [1.158, 6.037, 10.568], [3.636, 2.08, 15.62], [0.064, 6.938, 16.98], [3.961, 9.311, 18.72], [3.552, 10.318, 16.308], [10.053, 2.061, 10.843], [6.671, 6.083, 15.337], [4.023, 7.639, 20.776], [8.677, 4.534, 12.631], [0.12, 0.462, 18.664], [6.739, 7.737, 20.539], [10.198, 5.647, 14.529], [5.623, 3.791, 17.147]]}, "structure_after_r2SCAN": {"cell_angstrom": [10.5, 10.5, 30.0], "elements": "O Si O O Si O O O O O O O Si Si O O Si Si O O Si O O O O O O Si Si O Si Si O Si Si Si O Si O O O Si Si O O O O O Si Si O O Si Si O O O O O O Si O O O O Si O O O O Si O O O O Hf O O Hf O O O O O O O Hf O O O O O O Hf O O O O Hf O O O Hf Hf O O Hf Hf O O O O O O O O Hf O Hf O Hf Hf O Hf O Hf O Hf O Hf Hf O Hf O O Hf O Hf Hf O O Hf O Hf O Ge O Ac O Ge O O Ac Ge O O O Ac O Ac O O Ge O O O", "tags": "1110101000100111000001001001111110110001010111110001001000010100101100101222221122111122212121221122121111222111111212221222212121112121222112111111111111111111111111", "positions_angstrom": [[5.94, 3.299, 12.195], [1.727, 9.811, 13.007], [10.465, 4.711, 10.044], [10.174, 3.996, 5.488], [6.843, 9.214, 16.548], [6.128, 1.006, 5.966], [5.439, 1.634, 10.168], [4.032, 7.667, 8.589], [0.287, 7.834, 7.804], [8.171, 8.088, 8.153], [3.307, 9.258, 13.174], [9.475, 1.37, 5.879], [5.433, 10.312, 6.86], [2.952, 3.772, 9.663], [9.832, 8.51, 10.131], [5.656, 10.208, 16.061], [9.619, 8.668, 8.554], [2.504, 10.096, 7.122], [2.319, 4.42, 5.866], [2.261, 8.677, 6.32], [0.765, 8.012, 6.259], [6.956, 7.081, 10.271], [1.303, 0.606, 6.749], [10.314, 9.224, 5.649], [8.457, 7.87, 12.311], [5.412, 8.695, 6.543], [7.575, 3.194, 5.79], [7.426, 3.378, 12.921], [4.529, 9.652, 12.116], [7.98, 1.885, 12.565], [6.876, 7.489, 11.888], [8.754, 1.192, 11.334], [0.267, 6.162, 12.065], [4.936, 7.294, 7.285], [4.953, 2.173, 11.571], [10.09, 4.883, 12.869], [6.409, 2.52, 8.092], [6.594, 1.3, 9.153], [6.242, 6.45, 7.732], [1.758, 2.733, 9.499], [8.523, 5.543, 8.712], [9.652, 8.78, 11.704], [10.264, 0.127, 6.533], [7.92, 1.005, 9.96], [3.594, 2.97, 11.083], [3.78, 5.156, 15.31], [6.348, 6.378, 12.881], [5.956, 8.872, 12.16], [9.132, 2.937, 6.196], [0.816, 5.0, 6.12], [6.099, 10.469, 8.343], [1.829, 7.567, 10.105], [6.217, 2.586, 6.467], [9.75, 4.507, 8.586], [2.614, 5.108, 10.521], [9.269, 3.171, 7.801], [0.504, 5.069, 7.718], [4.152, 6.164, 6.409], [0.719, 6.55, 5.556], [3.887, 9.209, 10.712], [3.755, 4.588, 6.639], [5.454, 5.42, 18.71], [2.544, 9.824, 8.714], [3.454, 4.271, 8.203], [0.576, 8.71, 12.497], [7.463, 6.754, 8.725], [4.734, 0.776, 12.393], [9.146, 10.279, 11.964], [3.888, 0.28, 6.719], [4.923, 3.544, 6.141], [3.041, 8.513, 9.546], [9.679, 10.195, 7.996], [7.19, 3.562, 14.489], [2.13, 2.029, 22.185], [-0.596, 2.02, 22.38], [3.534, 7.27, 22.675], [2.162, 0.272, 24.136], [7.413, 0.272, 24.136], [1.305, 2.36, 11.434], [1.918, 7.652, 15.721], [-0.602, 5.517, 22.384], [7.408, 3.771, 24.151], [1.766, 0.55, 11.978], [8.992, 1.494, 18.429], [5.681, 1.509, 19.077], [8.567, 3.763, 20.576], [8.78, 3.767, 22.675], [2.158, 3.769, 24.146], [-0.277, 0.265, 24.195], [2.966, 6.032, 18.15], [2.121, 5.514, 22.188], [3.024, 2.519, 18.177], [7.371, 5.515, 22.19], [6.988, 5.405, 20.098], [7.38, 2.031, 22.19], [-0.596, 9.015, 22.376], [7.339, 3.318, 18.403], [0.974, 7.504, 19.897], [0.871, 2.019, 23.767], [7.41, 7.268, 24.14], [0.51, -0.344, 17.01], [4.969, 7.275, 24.205], [3.163, 3.324, 16.238], [2.255, 9.116, 20.059], [6.471, 8.752, 18.142], [0.473, 2.762, 19.622], [3.534, 3.771, 22.675], [6.122, 2.023, 23.772], [4.65, 9.019, 22.383], [3.191, 3.839, 20.38], [8.127, 0.211, 20.559], [5.973, 3.683, 20.576], [8.643, 7.27, 20.551], [0.887, 0.116, 19.615], [8.191, 10.158, 16.443], [-0.281, 7.268, 24.2], [7.291, 2.04, 20.079], [4.974, 0.271, 24.198], [8.786, 7.266, 22.672], [4.966, 3.771, 24.204], [7.5, 8.86, 20.007], [3.539, 0.273, 22.671], [2.158, 7.268, 24.142], [6.118, 5.52, 23.775], [4.655, 2.024, 22.382], [9.459, 3.692, 18.701], [4.647, 5.523, 22.389], [2.116, 5.678, 19.963], [2.128, 9.018, 22.187], [2.137, 1.973, 19.984], [9.832, 6.969, 18.841], [9.208, 8.996, 18.733], [0.87, 9.015, 23.767], [8.377, 5.61, 18.648], [7.38, 9.018, 22.188], [4.909, 3.374, 18.85], [-0.284, 3.767, 24.201], [8.79, 0.267, 22.67], [6.12, 9.02, 23.769], [3.267, 0.307, 20.598], [4.518, 7.324, 16.579], [0.866, 5.515, 23.771], [0.39, 5.218, 19.045], [4.722, 7.379, 18.659], [1.231, 10.151, 14.468], [2.921, 6.374, 16.308], [0.66, 3.668, 12.804], [9.948, 8.698, 15.329], [1.566, 4.795, 16.262], [-0.117, 5.147, 16.021], [7.283, 7.898, 15.713], [9.5, 3.791, 16.638], [7.141, 1.926, 16.395], [1.134, 6.005, 10.562], [3.102, 1.778, 15.236], [-0.484, 6.696, 16.802], [3.393, 8.961, 18.471], [3.144, 9.935, 16.108], [10.019, 2.01, 10.855], [6.15, 5.819, 15.192], [3.432, 7.242, 20.481], [8.584, 4.419, 12.384], [-0.444, 0.066, 18.391], [6.113, 7.358, 20.219], [9.905, 5.525, 14.369], [5.108, 3.366, 16.791]]}, "run_times": ["melt and quench of 2 cells with the learned potential PET-MAD, 64 runs (166 atoms): 2,563 to 6,130 s each on 4 vCPUs (AMD EPYC, Intel Xeon).", "r²SCAN relaxation, 128 runs (166 atoms): 280 to 3,673 s each on 16 vCPUs (AMD EPYC, Intel Xeon).", "HSE06 single point, 4 runs (166 atoms): 729 to 1,142 s each on 16 vCPUs (AMD EPYC)."]}